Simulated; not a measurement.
{"series": "Exchange of Cp in CrCp2 with a co-reactant, in the gas", "what_changes": "the co-reactant", "about": "These values are gathered from the members' own records, and the series may have further members that aren't given here. A pair of members is compared in the methods that have both. The methods disagree on it if two put it in opposite orders, each by more than any stated margin, and it's otherwise too close to tell if one is within that margin. Signs are counted likewise. A percentage is null where the mean size is within the margin. Agreement between methods doesn't show that they're right.", "quantities": [{"quantity": "the reaction's enthalpy at 298 K, in kJ/mol", "methods_and_checks": ["Single points, in Gaussian bases, on PBE0-D3(BJ) structures, with shared vibrational and spin–orbit terms. CCSD(T) is in a triple-zeta basis, with MP2's correction to quadruple zeta. A member may never have been made. The check that follows covers only the members that are marked as within it. On 30 measured exchange enthalpies (nearly all the mean, per ligand, of replacing all of a centre's halides, methyls or hydrides with HF or water), ωB97M-V is off by a mean of 5 kJ/mol (11%), and passes the marks that were set beforehand."], "members": [{"member": "HF, which leaves F on the centre and gives H–Cp", "note": "ωB97M-V's reaction energy is 39 kJ/mol below CCSD(T)'s 87 (both electronic), so the main value is unsure. In ωB97M-V the quintet of CrCp2 is only 20 kJ/mol higher, which is too little to be sure of its spin. The DFT code warned of CrCp2 in CCSD(T) (reference not lowest), so that method's value is less sure. Its own record has more doubts.", "ωB97M-V": 48.3, "PBE0-D3(BJ)": 47.5, "r²SCAN-D4": 73.7, "ωB97M(2)": 114.6, "CCSD(T)": 87.3}, {"member": "NH3, which leaves NH2 on the centre and gives H–Cp", "note": "The reaction energy by ωB97M(2) lies 41 kJ/mol outside the range of ωB97M-V, PBE0-D3(BJ) and r²SCAN-D4. Either side may be wrong, as where one determinant describes a species badly. In ωB97M-V the quintet of CrCp2 is only 20 kJ/mol higher, which is too little to be sure of its spin. The DFT code warned of CrCp2 in CCSD(T) (reference not lowest), so that method's value is less sure.", "ωB97M-V": 122.7, "PBE0-D3(BJ)": 113.6, "r²SCAN-D4": 139.6, "ωB97M(2)": 180.3, "CCSD(T)": 145.5}, {"member": "H2O, which leaves OH on the centre and gives H–Cp", "note": "ωB97M-V's reaction energy is 29 kJ/mol below CCSD(T)'s 126 (both electronic), so the main value is unsure. In ωB97M-V the quintet of CrCp2 is only 20 kJ/mol higher, which is too little to be sure of its spin. The DFT code warned of CrCp2 in CCSD(T) (reference not lowest), so that method's value is less sure. Its own record has more doubts.", "ωB97M-V": 94.5, "PBE0-D3(BJ)": 89.6, "r²SCAN-D4": 114.3, "ωB97M(2)": 154.0, "CCSD(T)": 123.1}], "agreement": {"margin": 4.0, "all methods": {"on_each_member's_sign": {"agree": 3, "disagree": 0}, "on_each_pair's_order": {"agree": 3, "disagree": 0}}, "PBE0-D3(BJ) against ωB97M-V": {"on_each_member's_sign": {"agree": 3, "disagree": 0}, "on_each_pair's_order": {"agree": 3, "disagree": 0}, "mean_difference": -4.93, "mean_absolute_difference_as_percent_of_the_mean_size": 5.6, "mean_absolute_difference_in_changes_between_members_as_percent_of_their_mean_size": 11.2}, "r²SCAN-D4 against ωB97M-V": {"on_each_member's_sign": {"agree": 3, "disagree": 0}, "on_each_pair's_order": {"agree": 3, "disagree": 0}, "mean_difference": 20.7, "mean_absolute_difference_as_percent_of_the_mean_size": 23.4, "mean_absolute_difference_in_changes_between_members_as_percent_of_their_mean_size": 11.4}, "ωB97M(2) against ωB97M-V": {"on_each_member's_sign": {"agree": 3, "disagree": 0}, "on_each_pair's_order": {"agree": 3, "disagree": 0}, "mean_difference": 61.1, "mean_absolute_difference_as_percent_of_the_mean_size": 69.1, "mean_absolute_difference_in_changes_between_members_as_percent_of_their_mean_size": 11.7}, "CCSD(T) against ωB97M-V": {"on_each_member's_sign": {"agree": 3, "disagree": 0}, "on_each_pair's_order": {"agree": 3, "disagree": 0}, "mean_difference": 30.1, "mean_absolute_difference_as_percent_of_the_mean_size": 34.0, "mean_absolute_difference_in_changes_between_members_as_percent_of_their_mean_size": 21.8}}}, {"quantity": "the saddle point's enthalpy over the separate reactants at 298 K, in kJ/mol", "methods_and_checks": ["Single points, in Gaussian bases, on PBE0-D3(BJ) structures, with shared vibrational and spin–orbit terms. CCSD(T) is in a triple-zeta basis, with MP2's correction to quadruple zeta. A member may never have been made. The check that follows covers only the members that are marked as within it. A check on 9 measured activation energies (of β-hydride elimination from alkyls of B, Al and Ga, and of the decay of SiH4, Si2H6 and GeH4) missed its marks, as only 5 gave a saddle in PBE0. With ωB97M-V added for such saddles, 9 of the same cases give one, and ωB97M-V is off by a mean of 10 kJ/mol (6.3%), and most on Si2H6, whose saddle lies under its products. Its changes between like molecules are 83% off, and too few are clear for a verdict. Any complex of the two reactants isn't calculated here. Where a Lewis acid meets a base such as NH3 or H2O, the barrier from their complex can be higher by 100 kJ/mol or more."], "members": [{"member": "HF, which leaves F on the centre and gives H–Cp", "note": "The saddle is a triplet, and leads to products of that spin or to their complex. Reaching the quintet product needs a change of spin, and a saddle in that spin may lie lower. ωB97M-V's reaction energy is 39 kJ/mol below CCSD(T)'s 87 (both electronic), so the main value is unsure. In ωB97M-V the quintet of CrCp2 is only 20 kJ/mol higher, which is too little to be sure of its spin. The DFT code warned of CrCp2 in CCSD(T) (reference not lowest), so that method's value is less sure. Its own record has more doubts.", "ωB97M-V": 100.2, "PBE0-D3(BJ)": 92.6, "r²SCAN-D4": 73.2, "ωB97M(2)": 121.1, "CCSD(T)": 118.2}, {"member": "NH3, which leaves NH2 on the centre and gives H–Cp", "note": "The saddle is a triplet, and leads to products of that spin or to their complex. Reaching the quintet product needs a change of spin, and a saddle in that spin may lie lower. The reaction energy by ωB97M(2) lies 41 kJ/mol outside the range of ωB97M-V, PBE0-D3(BJ) and r²SCAN-D4. Either side may be wrong, as where one determinant describes a species badly. In ωB97M-V the quintet of CrCp2 is only 20 kJ/mol higher, which is too little to be sure of its spin. The DFT code warned of CrCp2 in CCSD(T) (reference not lowest), so that method's value is less sure.", "ωB97M-V": 182.4, "PBE0-D3(BJ)": 158.3, "r²SCAN-D4": 140.8, "ωB97M(2)": 188.2, "CCSD(T)": 176.8}, {"member": "H2O, which leaves OH on the centre and gives H–Cp", "note": "The saddle is a triplet, and leads to products of that spin or to their complex. Reaching the quintet product needs a change of spin, and a saddle in that spin may lie lower. ωB97M-V's reaction energy is 29 kJ/mol below CCSD(T)'s 126 (both electronic), so the main value is unsure. In ωB97M-V the quintet of CrCp2 is only 20 kJ/mol higher, which is too little to be sure of its spin. The DFT code warned of CrCp2 in CCSD(T) (reference not lowest), so that method's value is less sure. Its own record has more doubts.", "ωB97M-V": 141.7, "PBE0-D3(BJ)": 126.7, "r²SCAN-D4": 107.5, "ωB97M(2)": 156.1, "CCSD(T)": 148.8}], "agreement": {"margin": 4.0, "all methods": {"on_each_member's_sign": {"agree": 3, "disagree": 0}, "on_each_pair's_order": {"agree": 3, "disagree": 0}}, "PBE0-D3(BJ) against ωB97M-V": {"on_each_member's_sign": {"agree": 3, "disagree": 0}, "on_each_pair's_order": {"agree": 3, "disagree": 0}, "mean_difference": -15.6, "mean_absolute_difference_as_percent_of_the_mean_size": 11.0, "mean_absolute_difference_in_changes_between_members_as_percent_of_their_mean_size": 20.1}, "r²SCAN-D4 against ωB97M-V": {"on_each_member's_sign": {"agree": 3, "disagree": 0}, "on_each_pair's_order": {"agree": 3, "disagree": 0}, "mean_difference": -34.3, "mean_absolute_difference_as_percent_of_the_mean_size": 24.2, "mean_absolute_difference_in_changes_between_members_as_percent_of_their_mean_size": 17.8}, "ωB97M(2) against ωB97M-V": {"on_each_member's_sign": {"agree": 3, "disagree": 0}, "on_each_pair's_order": {"agree": 3, "disagree": 0}, "mean_difference": 13.7, "mean_absolute_difference_as_percent_of_the_mean_size": 9.7, "mean_absolute_difference_in_changes_between_members_as_percent_of_their_mean_size": 18.4}, "CCSD(T) against ωB97M-V": {"on_each_member's_sign": {"agree": 3, "disagree": 0}, "on_each_pair's_order": {"agree": 3, "disagree": 0}, "mean_difference": 6.5, "mean_absolute_difference_as_percent_of_the_mean_size": 7.2, "mean_absolute_difference_in_changes_between_members_as_percent_of_their_mean_size": 28.7}}}]}